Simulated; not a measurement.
{"formula": "Ti2Mn2Ir2GaGe", "space_group": "P-4m2", "property": "electric field gradients and quadrupole couplings", "method": {"name": "r²SCAN", "program": "dft", "known_error": "These runs use the DFT code's usual PAW data, as the ground state did."}, "notes": ["The gradients are for atoms at rest. Vzz is the tensor's principal value of largest size. A coupling is the size of eQVzz/h, for the isotope's tabulated quadrupole moment Q (Stone, IAEA, INDC(NDS)-0833, 2021). A site's number counts its element's sites in the structure's order.", "Spin–orbit coupling is left out, which can move the gradients at and beside Ir. In our tests it moved some heavy elements' by next to nothing, and Bi's in Bi₂Se₃ by over half.", "The gradients are those of the magnetic state, whose order, uneven filling of the orbitals or slight distortion can give a site a gradient or an asymmetry that the structure's symmetry forbids. Where it makes a site's atoms differ, the largest is given. An NQR line leaves out the hyperfine field of that order, which would split it.", "The remaining notes are on the crystal's structure and ground state.", "r²SCAN can give a metal moments that are too large, or that the real one lacks, and can choose the wrong order."], "caution": "Some of these results are doubtful; see the notes after them.", "structure": {"cell": {"a": 4.163, "c": 6.631}, "sites": [["Ti", "1a", 0, 0, 0], ["Ti", "1c", 0.5, 0.5, 0.5], ["Mn", "2g", 0, 0.5, 0.251], ["Ir", "2g", 0, 0.5, 0.7487], ["Ga", "1b", 0.5, 0.5, 0], ["Ge", "1d", 0, 0, 0.5]], "relaxed_in": "r²SCAN", "starting_structure": "a calculated one from the Open Quantum Materials Database"}, "values": {"sites": {"Ti1": {"Vzz_1e21_V_per_m2": 0.73, "asymmetry": 0.0, "isotope": "49Ti", "quadrupole_coupling_size_MHz": 4.38, "highest_NQR_line_MHz": 0.938}, "Ti2": {"Vzz_1e21_V_per_m2": -1.5, "asymmetry": 0.0, "isotope": "49Ti", "quadrupole_coupling_size_MHz": 8.94, "highest_NQR_line_MHz": 1.92}, "Mn": {"Vzz_1e21_V_per_m2": 2.79, "asymmetry": 0.31, "isotope": "55Mn", "quadrupole_coupling_size_MHz": 22.3, "highest_NQR_line_MHz": 6.56}, "Ir": {"Vzz_1e21_V_per_m2": -6.39, "asymmetry": 0.6, "Vzz_axis": "at right angles to c", "isotope": "191Ir", "quadrupole_coupling_size_MHz": 126, "highest_NQR_line_MHz": 66.7}, "Ga": {"Vzz_1e21_V_per_m2": 2.25, "asymmetry": 0.0, "isotope": "69Ga", "quadrupole_coupling_size_MHz": 9.29, "highest_NQR_line_MHz": 4.65}, "Ge": {"Vzz_1e21_V_per_m2": 3.88, "asymmetry": 0.0, "isotope": "73Ge", "quadrupole_coupling_size_MHz": 18.4, "highest_NQR_line_MHz": 3.06}}}, "ground_state": {"method": "r²SCAN", "program": "dft", "energy_above_hull_meV_per_atom": 120, "magnetic_order": "antiferromagnetic"}, "notes_on_the_results": {"notes": ["By Löwdin's projections in the DFT code, Ir's d orbitals hold 8.06 electrons, and dxy + dx²−y² − (dxz + dyz)/2 − dz² is −0.01, with z along the axis of Vzz. These counts move charge from anions to cations, so they compare only between sites with like neighbours, and to about 0.03 electron. A positive imbalance makes Vzz more positive, but uneven p orbitals, which aren't counted, often outweigh it.", "The gradient at Ir is less sure than the known error says.", "At Ti1, Ti2, Mn, Ga and Ge, a coarser mesh of k-points may change the gradient by up to a quarter, or by 0.04 × 10²¹ V/m² where it is small."]}, "run_times": {"this_property": ["r²SCAN single point with electric field gradients (8 atoms, 3,528 k-points, spin-polarised): 2.2 min on 16 vCPUs (Intel Xeon).", "r²SCAN single point with electric field gradients on a coarser k-mesh as a check (8 atoms, 1,620 k-points, spin-polarised): 2.2 min on 4 vCPUs (Intel Xeon).", "r²SCAN single point (8 atoms, 720 k-points, spin-polarised): 45 s on 16 vCPUs (AMD EPYC).", "Together these used 55 vCPU-minutes."]}}